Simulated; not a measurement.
{"formula": "ScAlO3", "space_group": "Pnma", "property": "spin–orbit splittings at the band edges", "method": {"name": "r²SCAN with spin–orbit coupling", "program": "dft", "known_error": "In our tests on 11 semiconductors with no atom heavier than tellurium, r²SCAN's split-off energies were typically 5% under the measured ones (in Carrier and Wei, arXiv:cond-mat/0403409), while its gaps are usually too narrow, and its spin splittings have had only one test against measurement (Sakano et al., arXiv:1205.3005)."}, "notes": ["The bands, and so the gap, were made self-consistent with spin–orbit coupling, with no atom moved.", "The crystal has an inversion, which with time reversal keeps every level twofold, so no band's spins are split.", "Coordinates of k are in the reciprocal axes of the conventional cell.", "The remaining notes are on the crystal's structure and ground state.", "The gap in r²SCAN is typically 20 to 30% too narrow, by our tests."], "structure": {"cell": {"a": 5.223, "b": 7.211, "c": 4.928}, "sites": [["Sc", "4c", 0.0695, 0.25, 0.4783], ["Al", "4a", 0, 0, 0], ["O", "4c", 0.4555, 0.25, 0.6208], ["O", "8d", 0.1948, 0.5617, 0.6916]], "relaxed_in": "r²SCAN", "starting_structure": "a measured one from the Crystallography Open Database"}, "values": {"r²SCAN_gap_without_the_coupling_eV": 5.19, "r²SCAN_gap_with_the_coupling_eV": 5.19, "valence_top_at": "Γ", "conduction_bottom_at": "near k = (0, 0, 0.43)", "valence_spin_splitting_meV": 0, "valence_spin_splitting_coefficient_α_eV_Å": 0, "conduction_spin_splitting_meV": 0, "conduction_spin_splitting_coefficient_α_eV_Å": 0}, "ground_state": {"method": "r²SCAN", "program": "dft", "energy_above_hull_meV_per_atom": 14, "magnetic_order": "none"}, "notes_on_the_results": {"notes": ["Without the coupling, the valence edge at Γ has three levels within 255 meV. With it, the second pair of levels there lies 177 meV lower than the first, and the third 260 meV lower. The closest fit to one threefold level has a split-off energy of 41 meV. That doesn't count as a value, since unrelated levels can fit so small an energy by chance.", "Without the coupling, the conduction edge isn't a threefold level that lies clear of the other bands, so it gets no split-off energy."]}, "run_times": {"this_property": ["r²SCAN+SOC single point with band energies (20 atoms, 72 k-points, with a search for the band edges): 1.9 min on 16 vCPUs (AMD EPYC)."]}}